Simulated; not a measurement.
{"formula": "Tl3InF6", "space_group": "Fm-3m", "property": "electric field gradients and quadrupole couplings", "method": {"name": "r²SCAN", "program": "dft", "known_error": "In our tests on 74 crystals, 83 quadrupole couplings of various elements lay typically 10% from the measured ones, and within 25% four times in five, though small ones can be far off."}, "notes": ["The gradients are for atoms at rest. Vzz is the tensor's principal value of largest size. A site's number counts its element's sites in the structure's order.", "Spin–orbit coupling is left out, which can move the gradients at and beside Tl and In. In our tests it moved some heavy elements' by next to nothing, and Bi's in Bi₂Se₃ by over half.", "The remaining notes are on the crystal's structure and ground state.", "Without spin–orbit coupling, the gap in r²SCAN of a halide of Tl or Pb is typically about 10% too narrow.", "With spin–orbit coupling a gap in r²SCAN is usually too narrow, so it needn't be nearer the real one than the gap without."], "structure": {"cell": {"a": 9.303}, "sites": [["Tl", "4a", 0, 0, 0], ["Tl", "8c", 0.25, 0.25, 0.25], ["In", "4b", 0.5, 0.5, 0.5], ["F", "24e", 0.2776, 0, 0]], "relaxed_in": "r²SCAN", "starting_structure": "a calculated one from the Materials Cloud three-dimensional crystals database, as copied in the data set Massive Atomic Diversity"}, "values": {"sites": {"Tl1": {"Vzz_1e21_V_per_m2": 0.0}, "Tl2": {"Vzz_1e21_V_per_m2": 0.0}, "In": {"Vzz_1e21_V_per_m2": 0.0}, "F": {"Vzz_1e21_V_per_m2": 6.17, "asymmetry": 0.0, "Vzz_axis": "along ⟨100⟩ (towards a neighbouring In)"}}}, "ground_state": {"method": "r²SCAN", "program": "dft", "energy_above_hull_meV_per_atom": 54, "magnetic_order": "none"}, "notes_on_the_results": {"notes": ["Among the atoms of F, Vzz lies along 3 different directions.", "By Löwdin's projections, F's p orbital along the axis of Vzz holds 1.81 electrons, and the two across it 1.92 each on average. These counts move charge from anions to cations, so they compare only between sites with like neighbours, and to about 0.03 electron. In our tests an imbalance of under 0.2 electron followed the gradient poorly.", "The remaining notes are on the crystal's structure and ground state.", "Another structure of this formula, one from Alexandria in space group P2_1/c, lies 54 meV per atom below the crystal."]}, "run_times": {"this_property": ["r²SCAN single point with electric field gradients (10 atoms, 6×6×6 k-mesh): 6 s on 4 vCPUs (AMD EPYC).", "r²SCAN single point (10 atoms, 6×6×6 k-mesh): 7 s on 4 vCPUs (AMD EPYC).", "Together these used 52 vCPU-seconds."]}}